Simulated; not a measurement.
{"series": "Reduction of Mo(IV) with n × fluoride, at a net charge of 0, to Mo(III), with a proton for each electron", "what_changes": "the number of ligands, n", "about": "These values are gathered from the members' own records, and the series may have further members that aren't given here. A pair of members is compared in the methods that have both. The methods disagree on it if two put it in opposite orders, each by more than any stated margin, and it's otherwise too close to tell if one is within that margin. Signs are counted likewise. A percentage is null where the mean size is within the margin. Agreement between methods doesn't show that they're right.", "quantities": [{"quantity": "standard potential against the hydrogen electrode, in V, with 12 outer waters", "methods_and_checks": ["Single points in def2-TZVPD and SMD water, with any CCSD(T) in a local approximation (DLPNO) and near its basis limit, on B3LYP-D4's structures and vibrations of the lowest forms that a learned potential proposed, at 25 °C. Any CCSD(T) has ωB97M-V's outer waters. All methods share their arrangements, which scatter by about 6 kJ/mol a solute, so small differences between members may be chance. Against 76 potentials that were measured, or follow from measured constants, ωB97M-V's values with 12 outer waters were 0.20 V off on average (34% of their mean size), with a mean error of +0.12. The other methods' average misses were: PBE0-D3(BJ) 0.19, r²SCAN-D4 0.31, CCSD(T) 0.08 (on 12). Between like-charged cases that differ only in the ion or the ligand, the 104 changes were off by 35% of their measured mean size, and 96% of the 83 of 0.2 V or more had the right sign. Within one oxidation state, the 46 changes were off by 14% of their measured mean size, and 100% of the 35 of 0.2 V or more had the right sign. The check of ωB97M-V, whose marks were 0.3 V, 50% and 85%, was passed."], "members": [{"member": "n = 1", "note": "[MoF(OH)₃(H₂O)₂] + H⁺ + e⁻ ⇌ [MoF(OH)₂(H₂O)₃].", "ωB97M-V": 0.07, "PBE0-D3(BJ)": 0.0, "r²SCAN-D4": -0.3}, {"member": "n = 2", "note": "[MoF₂(OH)₂(H₂O)₂] + H⁺ + e⁻ ⇌ [MoF₂(OH)(H₂O)₃].", "ωB97M-V": 0.04, "PBE0-D3(BJ)": 0.0, "r²SCAN-D4": -0.3}, {"member": "n = 3", "note": "[MoF₃(OH)(H₂O)₂] + H⁺ + e⁻ ⇌ [MoF₃(H₂O)₃].", "ωB97M-V": 0.37, "PBE0-D3(BJ)": 0.3, "r²SCAN-D4": 0.03}], "agreement": {"margin": 0.05, "all methods": {"on_each_member's_sign": {"agree": 0, "disagree": 1, "too_close_to_tell": 2}, "on_each_pair's_order": {"agree": 2, "disagree": 0, "too_close_to_tell": 1}}, "PBE0-D3(BJ) against ωB97M-V": {"on_each_member's_sign": {"agree": 1, "disagree": 0, "too_close_to_tell": 2}, "on_each_pair's_order": {"agree": 2, "disagree": 0, "too_close_to_tell": 1}, "mean_difference": -0.06, "mean_absolute_difference_as_percent_of_the_mean_size": 37.5, "mean_absolute_difference_in_changes_between_members_as_percent_of_their_mean_size": 9.1}, "r²SCAN-D4 against ωB97M-V": {"on_each_member's_sign": {"agree": 0, "disagree": 1, "too_close_to_tell": 2}, "on_each_pair's_order": {"agree": 2, "disagree": 0, "too_close_to_tell": 1}, "mean_difference": -0.35, "mean_absolute_difference_as_percent_of_the_mean_size": 218.7, "mean_absolute_difference_in_changes_between_members_as_percent_of_their_mean_size": 9.1}}}, {"quantity": "standard potential against the hydrogen electrode, in V, with no outer waters", "methods_and_checks": ["Single points in def2-TZVPD and SMD water, with any CCSD(T) in a local approximation (DLPNO) and near its basis limit, on B3LYP-D4's structures and vibrations of the lowest forms that a learned potential proposed, at 25 °C. Each species' form was chosen by ωB97M-V, allowing for outer waters, and so needn't be its lowest without them, or in another method. Against 76 potentials that were measured, or follow from measured constants, ωB97M-V's values with no outer waters were 0.47 V off on average (83% of their mean size), with a mean error of +0.43. The other methods' average misses were: PBE0-D3(BJ) 0.36, r²SCAN-D4 0.27, LC-ωPBE-D3(BJ) 0.44, CCSD(T) 0.29 (on 12). Between like-charged cases that differ only in the ion or the ligand, the 104 changes were off by 29% of their measured mean size, and 99% of the 83 of 0.2 V or more had the right sign. Within one oxidation state, the 46 changes were off by 18% of their measured mean size, and 100% of the 35 of 0.2 V or more had the right sign. The check of ωB97M-V, whose marks were 0.3 V, 50% and 85%, was missed."], "members": [{"member": "n = 1", "note": "[MoF(OH)₃(H₂O)₂] + H⁺ + e⁻ ⇌ [MoF(OH)₂(H₂O)₃].", "ωB97M-V": -0.26, "PBE0-D3(BJ)": -0.37, "r²SCAN-D4": -0.65, "LC-ωPBE-D3(BJ)": -0.21}, {"member": "n = 2", "note": "[MoF₂(OH)₂(H₂O)₂] + H⁺ + e⁻ ⇌ [MoF₂(OH)(H₂O)₃].", "ωB97M-V": -0.18, "PBE0-D3(BJ)": -0.28, "r²SCAN-D4": -0.57, "LC-ωPBE-D3(BJ)": -0.12}, {"member": "n = 3", "note": "[MoF₃(OH)(H₂O)₂] + H⁺ + e⁻ ⇌ [MoF₃(H₂O)₃].", "ωB97M-V": -0.05, "PBE0-D3(BJ)": -0.14, "r²SCAN-D4": -0.44, "LC-ωPBE-D3(BJ)": 0.01}], "agreement": {"margin": 0.05, "all methods": {"on_each_member's_sign": {"agree": 2, "disagree": 0, "too_close_to_tell": 1}, "on_each_pair's_order": {"agree": 3, "disagree": 0}}, "PBE0-D3(BJ) against ωB97M-V": {"on_each_member's_sign": {"agree": 2, "disagree": 0, "too_close_to_tell": 1}, "on_each_pair's_order": {"agree": 3, "disagree": 0}, "mean_difference": -0.1, "mean_absolute_difference_as_percent_of_the_mean_size": 61.2, "mean_absolute_difference_in_changes_between_members_as_percent_of_their_mean_size": 9.5}, "r²SCAN-D4 against ωB97M-V": {"on_each_member's_sign": {"agree": 2, "disagree": 0, "too_close_to_tell": 1}, "on_each_pair's_order": {"agree": 3, "disagree": 0}, "mean_difference": -0.39, "mean_absolute_difference_as_percent_of_the_mean_size": 238.8, "mean_absolute_difference_in_changes_between_members_as_percent_of_their_mean_size": 0.0}, "LC-ωPBE-D3(BJ) against ωB97M-V": {"on_each_member's_sign": {"agree": 2, "disagree": 0, "too_close_to_tell": 1}, "on_each_pair's_order": {"agree": 3, "disagree": 0}, "mean_difference": 0.0567, "mean_absolute_difference_as_percent_of_the_mean_size": 34.7, "mean_absolute_difference_in_changes_between_members_as_percent_of_their_mean_size": 4.8}}}]}